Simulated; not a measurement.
{"formula": "GdCuOSe", "space_group": "P4/nmm", "property": "band gap and magnetic moments under pressure", "method": {"name": "r²SCAN, from cells of slightly less and more volume with the shape and atoms relaxed, at 0 K", "program": "dft", "known_error": "In our tests of r²SCAN on nine mostly stiff crystals without moments, the gap's dE/d ln V was on average 1.0 eV from the measured one and its dE/dP 7 meV per GPa, though a soft crystal's error per GPa can be many times that, and those tests say nothing of a magnet's slopes."}, "notes": ["The remaining notes are on the crystal's structure and ground state.", "The gap in r²SCAN is typically 20 to 30% too narrow, by our tests.", "r²SCAN can choose the wrong magnetic order, or give one to a crystal that really has none."], "structure": {"origin_choice": 2, "cell": {"a": 3.909, "c": 8.742}, "sites": [["Gd", "2c", 0.25, 0.25, 0.3677], ["Cu", "2a", 0.75, 0.25, 0], ["O", "2b", 0.75, 0.25, 0.5], ["Se", "2c", 0.25, 0.25, 0.8215]], "relaxed_in": "r²SCAN", "starting_structure": "a calculated one from the Materials Project"}, "values": {"gap_slope_with_pressure_meV_per_GPa": 57.2, "gap_slope_with_log_volume_eV": -4.98, "least_direct_gap_slope_with_log_volume_eV": -4.98, "log_moment_slope_with_log_volume": 0.01, "hydrostatic_bulk_modulus_GPa": 86.9}, "ground_state": {"method": "r²SCAN", "program": "dft", "energy_above_hull_meV_per_atom": 0, "band_gap_eV": 1.76, "magnetic_order": "antiferromagnetic"}, "notes_on_the_results": {"notes": ["With 2% less and more volume (steps of 0.02 in ln V), and the shape and atoms relaxed, in the same magnetic order, the pressure changes by +1.82 and −1.66 GPa, which is a bulk modulus of 86.9 GPa. Each 1% of volume changes a by 0.24% and c by 0.52%.", "The r²SCAN gap changes by +99 meV when squeezed and by −100 meV when stretched, so dE/d ln V is −4.98 eV and dE/dP is 57.2 meV per GPa.", "The gap stays direct, so the least direct gap has nearly the same slope.", "The integral of the spin density's size, which is 1.77 μB per atom, changes by −0.03% when squeezed and by +0.03% when stretched, so d ln m/d ln V is 0.01."]}, "run_times": {"this_property": ["r²SCAN relaxation in a fixed cell, 5 runs (8 atoms, 294 k-points, spin-polarised): from 15 s (2 steps) to 31 s (3 steps) on 16 vCPUs (AMD EPYC), summing to 1.9 min.", "r²SCAN single point with band energies, 3 runs (8 atoms, 294 k-points, spin-polarised): from 36 s (bands at 24 k-points) to 37 s (bands at 26 k-points) on 4 vCPUs (AMD EPYC), summing to 1.8 min.", "Together these used 38 vCPU-minutes."]}}